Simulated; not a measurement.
{"formula": "FeB2O4", "space_group": "P-1", "property": "refractive index and optical absorption", "method": {"name": "r²SCAN+U by independent particles, moved to HSE06's gap, without excitons, local fields, phonons or spin–orbit coupling", "program": "dft", "known_error": "We have no test on magnets, and in our tests on 54 other crystals with direct gaps over 1.2 eV, it missed the refractive index measured below the gap by 3% on average."}, "notes": ["In a magnet one shift for all transitions is crude, and those within an ion's own shell, which colour many such crystals, are missing.", "The onsets share the error of HSE06's gap. In our tests on 44 magnetic insulators of 3d metals, HSE06 missed the measured gap, mostly an edge of absorption, by 0.7 eV on average, and was usually too wide.", "The remaining notes are on the crystal's structure and ground state.", "In our tests on oxides, the gap in r²SCAN with a U missed measured ones by 0.5 eV on average, and was about as often too wide as too narrow.", "r²SCAN+U can choose the wrong magnetic order, or give one to a crystal that really has none."], "structure": {"cell": {"a": 4.434, "b": 5.5, "c": 5.657, "alpha": 120.13, "beta": 89.89, "gamma": 105.55}, "sites": [["Fe", "2i", 0.255, 0.5054, 0.1626], ["B", "2i", 0.121, 0.1231, 0.4184], ["B", "2i", 0.3775, 0.8759, 0.797], ["O", "2i", 0.0215, 0.2059, 0.6975], ["O", "2i", 0.0374, 0.7812, 0.728], ["O", "2i", 0.462, 0.2177, 0.4403], ["O", "2i", 0.4789, 0.7933, -0.0043]], "relaxed_in": "r²SCAN+U (U = 2.5 eV on Fe)", "starting_structure": "a calculated one from the Materials Project"}, "values": {"refractive_index_at_long_wavelengths": 1.8, "electronic_permittivity": 3.25, "refractive_index_at_589_nm": 1.82, "refractive_index_at_589_nm_by_polarisation": {"at 28° from b": 1.82, "at 31° from a": 1.82, "at 28° from c": 1.83}, "birefringence_at_long_wavelengths": 0.013, "birefringence_at_589_nm": 0.014, "abbe_number": 53, "onset_of_direct_absorption_at_1_per_μm_eV": 4.0, "onset_above_band_gap_eV": 0.02, "onset_of_direct_absorption_at_10_per_μm_eV": 6.22, "direct_absorption_at_589_nm_per_μm": 0, "efficiency_of_an_ideal_solar_cell_0.5_μm_thick_by_direct_absorption_percent": 0.0}, "ground_state": {"method": "r²SCAN+U", "program": "dft", "energy_above_hull_meV_per_atom": 17, "magnetic_order": "antiferromagnetic"}, "notes_on_the_results": {"notes": ["Every transition is moved up by 0.67 eV, which makes the least direct gap 4.00 eV, as in HSE06. That is also its band gap, to within 0.02 eV.", "The transition across r²SCAN+U's least direct gap is weak: its Kane energy 2|p|²/m is 0.01 eV, as a mean over polarisations. No transition at that point up to 3.0 eV higher has a mean Kane energy of 1 eV.", "Some polarisation reaches 1 per μm at 4.00 eV, and each has done so by 5.08 eV. But they don't all reach it at once until 5.24 eV.", "Up to 11 eV, the mean ε₂, smoothed by 0.1 eV, has peaks of 0.33 at 4.1 eV and 0.21 at 4.7 eV."]}, "run_times": {"this_property": ["HSE06 single point with band energies (28 atoms, 36 k-points, bands at 8 k-points, spin-polarised): 79 s on 16 vCPUs (AMD EPYC).", "r²SCAN+U single point with independent-particle optics (28 atoms, 192 k-points, 96-point k-mesh for the optics, 173 bands, k·p interpolation between the k-points, spin-polarised): 84 s on 16 vCPUs (AMD EPYC).", "r²SCAN+U single point with independent-particle optics (28 atoms, 192 k-points, 1 k-point for the optics, 58 empty bands, spin-polarised): 1.7 min on 16 vCPUs (AMD EPYC).", "Together these used 71 vCPU-minutes."]}}